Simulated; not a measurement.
{"formula": "IrSbTe", "space_group": "P2_1/c", "property": "Mössbauer parameters", "of": {"nucleus": "193Ir"}, "method": {"name": "r²SCAN", "program": "dft", "known_error": "These runs use's own PAW data, which differ from the ground state's."}, "notes": ["Spin–orbit coupling is left out, which can move the gradients at and beside Ir, Sb and Te. In our tests it moved some heavy elements' by next to nothing, and Bi's in Bi₂Se₃ by over half."], "caution": "The crystal's structure or ground state is in some doubt; see the notes after the results.", "structure": {"cell": {"a": 6.699, "b": 6.44, "c": 6.685, "beta": 104.81}, "sites": [["Ir", "4e", 0.2479, 0.0032, 0.2504], ["Sb", "4e", 0.1359, 0.1335, 0.8637], ["Te", "4e", 0.3557, 0.6291, 0.1454]], "relaxed_in": "r²SCAN", "starting_structure": "a calculated one from the Alexandria database"}, "values": {"sites": {"Ir": {"isomer_shift_mm_per_s": -0.49, "quadrupole_splitting_mm_per_s": -1.17, "Vzz_1e21_V_per_m2": -6.93, "asymmetry": 0.77, "Vzz_axis": "at 88° to its shortest bond (to Sb)"}}}, "ground_state": {"method": "r²SCAN", "program": "dft", "energy_above_hull_meV_per_atom": 0, "magnetic_order": "none"}, "notes_on_the_results": {"notes": ["The parameters are for atoms at rest. Velocities are for the γ ray of 73 keV. The splitting has the sign of eQVzz, for the ground level's tabulated quadrupole moment Q of +751 mb (Stone, IAEA, INDC(NDS)-0833, 2021).", "By Löwdin's projections in the DFT code, Ir's d orbitals hold 8.16 electrons, and dxy + dx²−y² − (dxz + dyz)/2 − dz² is +0.02, with z along the axis of Vzz. These counts move charge from anions to cations, so they compare only between sites with like neighbours, and to about 0.03 electron. A positive imbalance makes Vzz more positive, but uneven p orbitals, which aren't counted, often outweigh it.", "The isomer shift is against Ir metal, from the density at the nucleus by a straight line that is fitted to the measured shifts of 7 sites. So few sites make the known error itself unsure, and five of them are complex ions, which we calculated in salts of our own choice.", "The remaining notes are on the crystal's structure and ground state.", "Without spin–orbit coupling, a narrow gap in r²SCAN of a compound of Sb, Te, Hg or Tl can be too wide as well as too narrow."]}, "run_times": {"this_property": ["r²SCAN single point with electric field gradients (12 atoms, 144 k-points): 12 s on 4 vCPUs (AMD EPYC).", "r²SCAN single point (12 atoms, 144 k-points): 40 s on 4 vCPUs (AMD EPYC).", "Together these used 3.5 vCPU-minutes."]}}